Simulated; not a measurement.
{"formula": "Tl3Mn2PaS6", "space_group": "C2/m", "property": "altermagnetism and spin splitting", "method": {"name": "r²SCAN", "program": "dft", "known_error": "Its classing of a given order agreed with a second analysis for all 137 antiferromagnets in our tests, so it is as sure as the calculated order and structure."}, "notes": ["The values leave out spin–orbit coupling.", "The remaining notes are on the crystal's structure and ground state.", "Few compounds of Pa have been made, so a missing competing phase is likelier than usual.", "With spin–orbit coupling a gap in r²SCAN is usually too narrow, so it needn't be nearer the real one than the gap without.", "r²SCAN can choose the wrong magnetic order, or give one to a crystal that really has none."], "caution": "The crystal's structure or ground state is in some doubt; see the notes after the results.", "structure": {"cell": {"a": 6.608, "b": 11.452, "c": 7.869, "beta": 106.23}, "sites": [["Tl", "2a", 0, 0, 0], ["Tl", "4g", 0, 0.333, 0], ["Mn", "4h", 0, 0.1665, 0.5], ["Pa", "2d", 0, 0.5, 0.5], ["S", "4i", 0.227, 0, 0.6914], ["S", "8j", 0.2321, 0.3317, 0.6907]], "relaxed_in": "r²SCAN", "starting_structure": "a calculated one from the Alexandria database"}, "values": {"is_altermagnet": false, "largest_spin_moment_within_a_sphere_μB": 4.34}, "ground_state": {"method": "r²SCAN", "program": "dft", "energy_above_hull_meV_per_atom": 0, "magnetic_order": "antiferromagnetic"}, "notes_on_the_results": {"notes": ["In the calculated order, spins are opposed in all of the Mn–Mn pairs at 3.82 Å. The real crystal's pattern can be another.", "It isn't an altermagnet, since a translation takes one spin's atoms to the other's, which makes the two spins' bands the same at every k-point. None of the orders that were searched is one.", "The remaining notes are on the crystal's structure and ground state.", "Without a U, the gap in r²SCAN of a compound with moments on an open d shell can be several times too narrow."]}}